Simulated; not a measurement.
{"series": "Sr through openings in monolayer 1T-HfSe₂", "what_changes": "the opening", "about": "These values are gathered from the members' own records, and the series may have further members that aren't given here. A pair of members is compared in the methods that have both. The methods disagree on it if two put it in opposite orders, each by more than any stated margin, and it's otherwise too close to tell if one is within that margin. Signs are counted likewise. A percentage is null where the mean size is within the margin. Agreement between methods doesn't show that they're right.", "quantities": [{"quantity": "the barrier for one neutral atom to pass through, from where it lands on the upper face (0 where it falls into the opening; a low one can hide a deep trap, as it leaves out the energy to get away), in eV", "methods_and_checks": ["Plane-wave PAW DFT in our DFT code, on a neutral, free-standing sheet. r²SCAN+rVV10 (in TaS₂ and NbS₂, rev-vdW-DF2) relaxed the minima and paths, which the learned potential PET-MAD-S 1.6 proposed, and the other functionals are single points at its structures. The barriers are unchecked, as we found no measured one for a metal's passage through a known opening. Against related measurements, mostly on supported sheets or bulk crystals, r²SCAN+rVV10 missed two of our marks. Taking a top under the free atom's energy plus 0.3 eV as passable, it gave 4 of 5 reported outcomes (3 of them inferred with DFT's help), but not the only one that was blocked, Au at bilayer silica. For K on graphene it gave a binding 46% (0.46 eV) stronger, and a height just over 7% lower, than those on graphite, against marks of 25% and 7%. It met our marks on 6 bond lengths in graphene's holes (1.2% off on average; 4 are EXAFS fits of N-doped carbon powders) and on adatoms' sites and magnetism (5 of 6 right, but not Co's site). The search can miss a lower path or minimum. A second one, with other random starts and twice the effort, moved 5 of 58 random cases' barriers by over 0.1 eV: one down by 0.4 eV (53%), and four up by 8 to 14%. Another learned potential led DFT to a barrier over 0.1 eV lower in 2 of 27 (by 4 to 5%), and to such a deeper minimum in 1 of 28 (by 7% of its binding). Cells about twice as large moved 10 barriers by 0.05 eV on average (1.5% of their mean, but 45% of the smallest), and their binding energies by up to 7%, though the cases that depend most on the k-mesh weren't among them. In 4 cases VASP, on the same structures, differed by up to 0.02 eV in the barrier (at most 8%) and up to 0.13 eV in the binding energy (29% of that one)."], "members": [{"member": "no defect", "note": "The finer k-mesh moved r²SCAN+rVV10's binding energy from 3.73 to 3.46 eV, so it probably depends on the cell's size too. On that mesh the guest leaves a band partly filled, which at this coverage costs an energy that a lone atom wouldn't pay. The finer k-mesh moved r²SCAN+rVV10's barrier from 4.71 to 5.37 eV, so it probably depends on the cell's size too. On that mesh the guest leaves a band partly filled, which at this coverage costs an energy that a lone atom wouldn't pay.", "r²SCAN+rVV10": 5.37, "HSE06+rVV10": 5.35, "rev-vdW-DF2": 4.72, "RPBE": 4.61}, {"member": "one Se vacancy in the upper face", "note": "In r²SCAN+rVV10 the cell's moment is 2 μB at the upper landing and 0 at the top, so the barrier assumes that the spin changes freely on the way. The finer k-mesh moved r²SCAN+rVV10's barrier from 2.92 to 3.33 eV, so it probably depends on the cell's size too. On that mesh the guest leaves a band partly filled, which at this coverage costs an energy that a lone atom wouldn't pay.", "r²SCAN+rVV10": 3.33, "HSE06+rVV10": 3.3, "rev-vdW-DF2": 2.95, "RPBE": 3.16}, {"member": "two Se vacancies, one in each face and as close as they can be", "r²SCAN+rVV10": 1.55, "HSE06+rVV10": 1.62, "rev-vdW-DF2": 1.43, "RPBE": 1.48}], "agreement": {"margin": 0.1, "all methods": {"on_each_member's_sign": {"agree": 3, "disagree": 0}, "on_each_pair's_order": {"agree": 3, "disagree": 0}}, "HSE06+rVV10 against r²SCAN+rVV10": {"on_each_member's_sign": {"agree": 3, "disagree": 0}, "on_each_pair's_order": {"agree": 3, "disagree": 0}, "mean_difference": 0.00667, "mean_absolute_difference_as_percent_of_the_mean_size": 1.2, "mean_absolute_difference_in_changes_between_members_as_percent_of_their_mean_size": 2.6}, "rev-vdW-DF2 against r²SCAN+rVV10": {"on_each_member's_sign": {"agree": 3, "disagree": 0}, "on_each_pair's_order": {"agree": 3, "disagree": 0}, "mean_difference": -0.383, "mean_absolute_difference_as_percent_of_the_mean_size": 11.2, "mean_absolute_difference_in_changes_between_members_as_percent_of_their_mean_size": 13.9}, "RPBE against r²SCAN+rVV10": {"on_each_member's_sign": {"agree": 3, "disagree": 0}, "on_each_pair's_order": {"agree": 3, "disagree": 0}, "mean_difference": -0.333, "mean_absolute_difference_as_percent_of_the_mean_size": 9.8, "mean_absolute_difference_in_changes_between_members_as_percent_of_their_mean_size": 18.1}}}, {"quantity": "the atom's binding energy in the deepest minimum that was found at the opening with the sheet's atoms in their places, from the free atom (positive where it binds), in eV", "methods_and_checks": ["Plane-wave PAW DFT in our DFT code, on a neutral, free-standing sheet. r²SCAN+rVV10 (in TaS₂ and NbS₂, rev-vdW-DF2) relaxed the minima and paths, which the learned potential PET-MAD-S 1.6 proposed, and the other functionals are single points at its structures. The barriers are unchecked, as we found no measured one for a metal's passage through a known opening. Against related measurements, mostly on supported sheets or bulk crystals, r²SCAN+rVV10 missed two of our marks. Taking a top under the free atom's energy plus 0.3 eV as passable, it gave 4 of 5 reported outcomes (3 of them inferred with DFT's help), but not the only one that was blocked, Au at bilayer silica. For K on graphene it gave a binding 46% (0.46 eV) stronger, and a height just over 7% lower, than those on graphite, against marks of 25% and 7%. It met our marks on 6 bond lengths in graphene's holes (1.2% off on average; 4 are EXAFS fits of N-doped carbon powders) and on adatoms' sites and magnetism (5 of 6 right, but not Co's site). The search can miss a lower path or minimum. A second one, with other random starts and twice the effort, moved 5 of 58 random cases' barriers by over 0.1 eV: one down by 0.4 eV (53%), and four up by 8 to 14%. Another learned potential led DFT to a barrier over 0.1 eV lower in 2 of 27 (by 4 to 5%), and to such a deeper minimum in 1 of 28 (by 7% of its binding). Cells about twice as large moved 10 barriers by 0.05 eV on average (1.5% of their mean, but 45% of the smallest), and their binding energies by up to 7%, though the cases that depend most on the k-mesh weren't among them. In 4 cases VASP, on the same structures, differed by up to 0.02 eV in the barrier (at most 8%) and up to 0.13 eV in the binding energy (29% of that one)."], "members": [{"member": "no defect", "note": "The finer k-mesh moved r²SCAN+rVV10's binding energy from 3.73 to 3.46 eV, so it probably depends on the cell's size too. On that mesh the guest leaves a band partly filled, which at this coverage costs an energy that a lone atom wouldn't pay. The finer k-mesh moved r²SCAN+rVV10's barrier from 4.71 to 5.37 eV, so it probably depends on the cell's size too. On that mesh the guest leaves a band partly filled, which at this coverage costs an energy that a lone atom wouldn't pay.", "r²SCAN+rVV10": 3.46, "HSE06+rVV10": 3.17, "rev-vdW-DF2": 3.15, "RPBE": 2.68}, {"member": "one Se vacancy in the upper face", "note": "The finer k-mesh moved r²SCAN+rVV10's barrier from 2.92 to 3.33 eV, so it probably depends on the cell's size too. On that mesh the guest leaves a band partly filled, which at this coverage costs an energy that a lone atom wouldn't pay.", "r²SCAN+rVV10": 3.39, "HSE06+rVV10": 3.24, "rev-vdW-DF2": 2.92, "RPBE": 2.53}, {"member": "two Se vacancies, one in each face and as close as they can be", "r²SCAN+rVV10": 3.25, "HSE06+rVV10": 3.09, "rev-vdW-DF2": 2.8, "RPBE": 2.45}], "agreement": {"margin": 0.1, "all methods": {"on_each_member's_sign": {"agree": 3, "disagree": 0}, "on_each_pair's_order": {"agree": 0, "disagree": 0, "too_close_to_tell": 3}}, "HSE06+rVV10 against r²SCAN+rVV10": {"on_each_member's_sign": {"agree": 3, "disagree": 0}, "on_each_pair's_order": {"agree": 1, "disagree": 0}, "mean_difference": -0.2, "mean_absolute_difference_as_percent_of_the_mean_size": 5.9, "mean_absolute_difference_in_changes_between_members_as_percent_of_their_mean_size": 66.7}, "rev-vdW-DF2 against r²SCAN+rVV10": {"on_each_member's_sign": {"agree": 3, "disagree": 0}, "on_each_pair's_order": {"disagree": 0, "too_close_to_tell": 1}, "mean_difference": -0.41, "mean_absolute_difference_as_percent_of_the_mean_size": 12.2, "mean_absolute_difference_in_changes_between_members_as_percent_of_their_mean_size": 76.2}, "RPBE against r²SCAN+rVV10": {"on_each_member's_sign": {"agree": 3, "disagree": 0}, "on_each_pair's_order": {"agree": 1, "disagree": 0}, "mean_difference": -0.813, "mean_absolute_difference_as_percent_of_the_mean_size": 24.2, "mean_absolute_difference_in_changes_between_members_as_percent_of_their_mean_size": 38.1}}}]}